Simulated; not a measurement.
{"formula": "SrCaAu4In2", "space_group": "R-3m", "property": "Bader charges", "method": {"name": "r²SCAN, with Bader's analysis of the density", "program": "our DFT code", "known_error": "In our tests on over 100 crystals, our DFT code's and VASP's mean charges of an element differed by 0.01 e in the median, and by about 0.3 e at most, in perchlorates, where our DFT code's match a calculation with all the electrons."}, "notes": ["A Bader charge is not an oxidation state: in a salt it's usually smaller, and in an alloy it also counts how the atoms share the space.", "Our own script averages the atoms' charges, and gives any maximum of the density on a bond between two like atoms of a non-metal or metalloid to those atoms.", "Electrons between the atoms, as in an electride, count as an atom's unless the density has a maximum there.", "The values leave out spin–orbit coupling."], "caution": "The crystal's structure or ground state is in some doubt; see the notes after the results.", "structure": {"cell": {"a": 4.763, "c": 29.044}, "sites": [["Sr", "3a", 0, 0, 0], ["Ca", "3b", 0, 0, 0.5], ["Au", "6c", 0, 0, 0.1131], ["Au", "6c", 0, 0, 0.396], ["In", "6c", 0, 0, 0.2449]], "relaxed_in": "r²SCAN", "starting_structure": "a calculated one from the Alexandria database"}, "values": {"mean_charges_e": {"Sr": 1.45, "Ca": 1.45, "Au": -0.97, "In": 0.49}, "mean_basin_volumes_Å3": {"Sr": 19.2, "Ca": 13.5, "Au": 28.6, "In": 21.5}}, "ground_state": {"method": "r²SCAN", "program": "our DFT code", "energy_above_hull_meV_per_atom": 63, "magnetic_order": "none"}, "notes_on_the_results": {"notes": ["The remaining notes are on the crystal's structure and ground state.", "The crystal's relaxation moved far from the starting structure."]}, "run_times": {"this_property": ["Our DFT code, r²SCAN single point with Bader charges (8 atoms, 512 k-points): 19 s on 4 vCPUs (AMD EPYC)."]}}